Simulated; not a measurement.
{"material": "amorphous La₀.₇Sc₀.₃O₁.₀₉N₀.₂₇ on 4H-SiC", "family": "amorphous insulators on GaN and silicon carbide", "design": {"channel": "4H-SiC", "host": "La", "guest": "Sc", "share": 0.3, "nitrogen": 0.2}, "what": "one cell of amorphous La₀.₇Sc₀.₃O₁.₀₉N₀.₂₇", "formula": "La28Sc12N10O45", "method": "Quenched from the melt with the learned potential PET-MAD, which also gave the vibrations, and relaxed with its cell in r²SCAN (our DFT code). The gap with vibrations is from one snapshot, so its difference from the gap at rest is noisy. A gap is at Γ. It passes over one filled level for every 20 anions, and up to as many empty ones that are spread over fewer than ten atoms. The optical permittivity is from r²SCAN in VASP.", "check_against_measurements": {"summary": "Barriers for holes were compared with 18 photoemission values from three groups, mostly of simple oxides on GaN. A change of insulator within one group's values was 0.63 eV off, against 1.03 eV for predicting no change, but among the metal oxides alone it was hardly better than predicting no change. Barriers for electrons failed the same check (1.6 eV off, no better than no change), and oxynitrides, the interface's own dipole and the other properties are unchecked.", "properties": {"barrier for holes": {"bar": "missed, with an error in a change of 0.63 eV, where 0.5 was allowed and predicting no change gives 1.03", "least_change_taken_as_resolved": "0.65 eV"}}, "failed": {"barrier for electrons": "an error in a change of 1.63 eV, against a bar of 0.50 and 1.60 for predicting no change"}}, "known_limit": "Against 12 measured cases on GaN and SiC, ten of this method's conduction edges were within about 0.8 eV, as often high as low. MgO's was about 3 eV too low, and that of an oxide of Al and Ti 1.5 eV too high. So a change in the barrier for electrons between insulators was no better than predicting none.", "caveats": ["By our own rule, a cell is partly crystallised if its cations' strongest Bragg peak is over half a perfect crystal's. Glassy ones have 0.15 to 0.4 of it, and some lie between.", "The hybrid's gaps of these glasses can miss those of real films by about 2 eV either way. Silica's is 9.9 eV against a measured 8.9 (Afanas'ev and Stesmans, 2000), and MgO's barriers on GaN are 2.3 eV for holes and 0.1 for electrons, against a measured 1.2 and 2.8 (Supardan and colleagues, 2019)."], "quench_ps": 14.1, "partly_crystallised": false, "density_g_cm3": 5.342, "optical_permittivity_zz": 4.56, "gap_ev": {"r2scan": 2.622, "hse06": 3.394, "dielectric_dependent_pbe0": 3.894, "dielectric_dependent_pbe0_with_vibrations": 3.628}, "cations": {"La": {"anions_around": 5.893, "median_bond_angstrom": 2.468}, "Sc": {"anions_around": 4.917, "median_bond_angstrom": 2.086}}, "largest_force_left_ev_angstrom": 0.025, "structure_from_learned_potential": {"lattice_angstrom": [[11.767, 0.0, 0.0], [0.0, 11.767, 0.0], [0.0, 0.0, 11.767]], "sites_fractional": [["O", 0.2958, 0.2301, 0.9219], ["La", 0.6866, 0.0526, 0.639], ["Sc", 0.1819, 0.151, 0.824], ["Sc", 0.7633, 0.5842, 0.4729], ["La", 0.9461, 0.259, 0.6976], ["Sc", 0.2173, 0.2687, 0.5885], ["N", 0.8318, 0.4298, 0.5596], ["O", 0.5205, 0.9986, 0.1077], ["La", 0.6529, 0.696, 0.74], ["O", 0.3226, 0.6331, 0.6699], ["La", 0.2047, 0.8211, 0.8713], ["La", 0.2976, 0.0002, 0.3816], ["La", 0.6643, 0.3773, 0.6621], ["O", 0.1177, 0.6197, 0.9146], ["O", 0.5977, 0.508, 0.8181], ["La", 0.965, 0.6814, 0.0285], ["O", 0.8938, 0.0606, 0.6622], ["La", 0.0592, 0.9818, 0.5672], ["Sc", 0.7741, 0.318, 0.4151], ["O", 0.7022, 0.2219, 0.5417], ["O", 0.2679, 0.9901, 0.1656], ["O", 0.6887, 0.2174, 0.2936], ["N", 0.0159, 0.1523, 0.871], ["Sc", 0.0494, 0.6946, 0.3199], ["La", 0.5879, 0.0475, 0.3155], ["N", 0.3849, 0.3295, 0.6161], ["Sc", 0.2928, 0.6374, 0.2953], ["La", 0.5522, 0.7985, 0.4835], ["La", 0.8327, 0.8529, 0.3726], ["N", 0.6201, 0.5004, 0.0809], ["O", 0.1552, 0.321, 0.1382], ["Sc", 0.8797, 0.4684, 0.2473], ["O", 0.4664, 0.081, 0.5], ["La", 0.1984, 0.718, 0.5433], ["La", 0.571, 0.3409, 0.1959], ["O", 0.0618, 0.3062, 0.5153], ["La", 0.3913, 0.0107, 0.6776], ["O", 0.7583, 0.9937, 0.2039], ["N", 0.0722, 0.5698, 0.6307], ["La", 0.0949, 0.2379, 0.3171], ["O", 0.2655, 0.209, 0.4299], ["O", 0.2172, 0.7866, 0.3297], ["O", 0.3475, 0.4785, 0.9174], ["O", 0.7877, 0.3073, 0.8163], ["Sc", 0.8235, 0.1659, 0.1973], ["La", 0.4412, 0.3193, 0.8333], ["O", 0.3586, 0.7644, 0.9686], ["O", 0.2787, 0.0014, 0.8453], ["N", 0.7321, 0.0128, 0.9216], ["O", 0.4609, 0.8952, 0.3311], ["O", 0.1967, 0.1125, 0.6529], ["La", 0.7592, 0.4711, 0.9475], ["O", 0.5852, 0.186, 0.7673], ["La", 0.5947, 0.6227, 0.2401], ["La", 0.9945, 0.2779, 0.0246], ["O", 0.4436, 0.6592, 0.3784], ["O", 0.5376, 0.2414, 0.004], ["O", 0.0931, 0.0365, 0.3671], ["O", 0.4406, 0.1805, 0.2651], ["N", 0.9058, 0.3036, 0.2973], ["O", 0.7884, 0.251, 0.0563], ["O", 0.721, 0.4663, 0.3274], ["O", 0.7803, 0.7222, 0.5996], ["La", 0.404, 0.8384, 0.1429], ["La", 0.9233, 0.9802, 0.8601], ["O", 0.6898, 0.9538, 0.4648], ["La", 0.4867, 0.6075, 0.9682], ["La", 0.4201, 0.5134, 0.523], ["La", 0.2015, 0.5065, 0.7659], ["N", 0.937, 0.5732, 0.3742], ["La", 0.2167, 0.4955, 0.0694], ["O", 0.5526, 0.8816, 0.6745], ["O", 0.2284, 0.5559, 0.425], ["O", 0.1357, 0.6202, 0.1894], ["La", 0.9427, 0.6946, 0.7039], ["O", 0.9256, 0.4852, 0.0763], ["O", 0.014, 0.8059, 0.4735], ["Sc", 0.6847, 0.1816, 0.9188], ["O", 0.591, 0.7725, 0.091], ["O", 0.2739, 0.9075, 0.5598], ["N", 0.6998, 0.72, 0.3727], ["Sc", 0.669, 0.9304, 0.0629], ["O", 0.0476, 0.8675, 0.9885], ["N", 0.8197, 0.6631, 0.8681], ["La", 0.3755, 0.1372, 0.0784], ["O", 0.6093, 0.5709, 0.5765], ["O", 0.0563, 0.8599, 0.7286], ["La", 0.0734, 0.9517, 0.1739], ["O", 0.3809, 0.591, 0.1509], ["O", 0.1395, 0.3157, 0.7445], ["Sc", 0.0002, 0.4716, 0.5057], ["O", 0.9884, 0.1259, 0.1516], ["O", 0.9574, 0.7908, 0.2143], ["Sc", 0.4294, 0.2451, 0.4477], ["O", 0.4902, 0.3899, 0.3801]]}, "structure_after_r2scan": {"lattice_angstrom": [[12.043, 0.324, 0.024], [0.324, 11.958, -0.08], [0.024, -0.08, 11.425]], "sites_fractional": [["O", 0.3322, 0.1678, 0.8743], ["La", 0.696, 0.0588, 0.643], ["Sc", 0.1763, 0.1338, 0.8126], ["Sc", 0.748, 0.5834, 0.4805], ["La", 0.9377, 0.2516, 0.6919], ["Sc", 0.2076, 0.2599, 0.5813], ["N", 0.8366, 0.4437, 0.5734], ["O", 0.5306, 0.0146, 0.1016], ["La", 0.6608, 0.7579, 0.8083], ["O", 0.3031, 0.6283, 0.6978], ["La", 0.2111, 0.7964, 0.8659], ["La", 0.304, 0.9952, 0.3861], ["La", 0.6787, 0.3999, 0.6766], ["O", 0.1335, 0.5945, 0.9387], ["O", 0.6152, 0.5596, 0.8235], ["La", 0.9784, 0.6837, 0.0374], ["O", 0.8983, 0.044, 0.662], ["La", 0.0481, 0.9732, 0.5561], ["Sc", 0.7856, 0.3139, 0.4231], ["O", 0.7647, 0.2283, 0.5754], ["O", 0.2855, 0.9915, 0.1585], ["O", 0.7008, 0.2044, 0.32], ["N", 0.0139, 0.1452, 0.8686], ["Sc", 0.0437, 0.6821, 0.3384], ["La", 0.5874, 0.0463, 0.3175], ["N", 0.3627, 0.3327, 0.6071], ["Sc", 0.2815, 0.6762, 0.2964], ["La", 0.5473, 0.8018, 0.497], ["La", 0.813, 0.8271, 0.3579], ["N", 0.6169, 0.5015, 0.0874], ["O", 0.1508, 0.3075, 0.1185], ["Sc", 0.8647, 0.4691, 0.2501], ["O", 0.4665, 0.0967, 0.493], ["La", 0.2022, 0.7286, 0.5632], ["La", 0.5982, 0.3208, 0.1771], ["O", 0.0577, 0.3096, 0.5123], ["La", 0.3915, 0.0093, 0.6911], ["O", 0.7599, 0.9896, 0.199], ["N", 0.0654, 0.5681, 0.6378], ["La", 0.0908, 0.2293, 0.3076], ["O", 0.2614, 0.2099, 0.4125], ["O", 0.2045, 0.8226, 0.3315], ["O", 0.3445, 0.4459, 0.9336], ["O", 0.8036, 0.3256, 0.8422], ["Sc", 0.8295, 0.1483, 0.2103], ["La", 0.434, 0.3019, 0.8133], ["O", 0.381, 0.7632, 0.9463], ["O", 0.2492, 0.9724, 0.8235], ["N", 0.7407, 0.0283, 0.8923], ["O", 0.4678, 0.8951, 0.3227], ["O", 0.1889, 0.1016, 0.6337], ["La", 0.7636, 0.5055, 0.953], ["O", 0.6059, 0.2167, 0.7572], ["La", 0.5562, 0.5752, 0.2824], ["La", 0.9765, 0.2715, 0.0237], ["O", 0.4083, 0.6715, 0.4158], ["O", 0.5413, 0.2442, 0.9957], ["O", 0.0938, 0.0415, 0.3701], ["O", 0.4551, 0.1965, 0.2555], ["N", 0.9052, 0.3043, 0.2929], ["O", 0.7716, 0.2352, 0.0752], ["O", 0.7175, 0.4505, 0.3371], ["O", 0.7465, 0.717, 0.604], ["La", 0.4397, 0.8454, 0.1171], ["La", 0.9365, 0.9749, 0.8616], ["O", 0.689, 0.9484, 0.4663], ["La", 0.4704, 0.5844, 0.9651], ["La", 0.4077, 0.5133, 0.5366], ["La", 0.1867, 0.4908, 0.7706], ["N", 0.9206, 0.5767, 0.3762], ["La", 0.2165, 0.4857, 0.0898], ["O", 0.5603, 0.9048, 0.6891], ["O", 0.1873, 0.598, 0.4152], ["O", 0.1398, 0.633, 0.1905], ["La", 0.927, 0.7009, 0.6811], ["O", 0.92, 0.4858, 0.0814], ["O", 0.995, 0.7993, 0.4749], ["Sc", 0.6931, 0.198, 0.9137], ["O", 0.6144, 0.8097, 0.0097], ["O", 0.3233, 0.8884, 0.5598], ["N", 0.673, 0.7061, 0.3622], ["Sc", 0.6793, 0.9554, 0.042], ["O", 0.0602, 0.8567, 0.9908], ["N", 0.8402, 0.6902, 0.8765], ["La", 0.376, 0.1431, 0.0793], ["O", 0.5971, 0.5333, 0.5477], ["O", 0.069, 0.8382, 0.7116], ["La", 0.0896, 0.9349, 0.1843], ["O", 0.387, 0.6299, 0.161], ["O", 0.1406, 0.2999, 0.7485], ["Sc", 0.9944, 0.4742, 0.5101], ["O", 0.9876, 0.1133, 0.1513], ["O", 0.9619, 0.7904, 0.2189], ["Sc", 0.416, 0.2547, 0.4299], ["O", 0.4626, 0.4082, 0.3646]]}, "run_times": ["r²SCAN and HSE06 on the channel's crystal in our DFT code (8 atoms): 8 s on 16 vCPUs (Intel Xeon).", "melt, quench and vibrations of the glass with PET-MAD, 6 runs (95 atoms): 594 to 1,835 s each on 4 vCPUs (AMD EPYC, Intel Xeon).", "r²SCAN relaxation of the glass in our DFT code, 6 runs (95 atoms): 384 to 1,148 s each on 16 vCPUs (Intel Xeon).", "levels of the glass in our DFT code, once with HSE06 and twice with dielectric-dependent PBE0, 6 runs (95 atoms): 436 to 797 s each on 16 vCPUs (Intel Xeon).", "melt and quench of the insulator on the channel with PET-MAD, 10 runs (271 atoms): 497 to 1,590 s each on 16 vCPUs (AMD EPYC, Intel Xeon).", "r²SCAN relaxation of the stack in our DFT code, 10 runs (367 atoms): 360 to 826 s each on 16 vCPUs (Intel Xeon)."]}